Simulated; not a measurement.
{"material": "amorphous Al₀.₆Sc₀.₄O₁.₅ on GaN", "family": "amorphous insulators on GaN and silicon carbide", "design": {"channel": "GaN", "host": "Al", "guest": "Sc", "share": 0.4, "nitrogen": 0}, "what": "one periodic stack of amorphous Al₀.₆Sc₀.₄O₁.₅ and GaN(0001), with two interfaces", "formula": "Al30Ga120Sc20H18N120O84", "method": "Quenched from the melt with the learned potential PET-MAD, and partly relaxed in r²SCAN with the channel's inner planes held. The barriers use this stack's line-up, HSE06 edges for the channel, and dielectric-dependent PBE0 edges for the vibrating glass. The channel is two mirrored halves, whose backs are capped with hydrogen and face each other across a gap.", "check_against_measurements": {"summary": "Barriers for holes were compared with 18 photoemission values from three groups, mostly of simple oxides on GaN. A change of insulator within one group's values was 0.63 eV off, against 1.03 eV for predicting no change, but among the metal oxides alone it was hardly better than predicting no change. Barriers for electrons failed the same check (1.6 eV off, no better than no change), and oxynitrides, the interface's own dipole and the other properties are unchecked.", "properties": {"barrier for holes": {"bar": "missed, with an error in a change of 0.63 eV, where 0.5 was allowed and predicting no change gives 1.03", "least_change_taken_as_resolved": "0.65 eV"}}, "failed": {"barrier for electrons": "an error in a change of 1.63 eV, against a bar of 0.50 and 1.60 for predicting no change"}}, "known_limit": "Against 12 measured cases on GaN and SiC, ten of this method's conduction edges were within about 0.8 eV, as often high as low. MgO's was about 3 eV too low, and that of an oxide of Al and Ti 1.5 eV too high. So a change in the barrier for electrons between insulators was no better than predicting none.", "caveats": ["By our own rule, a cell is partly crystallised if its cations' strongest Bragg peak is over half a perfect crystal's. Glassy ones have 0.15 to 0.4 of it, and some lie between.", "The hybrid's gaps of these glasses can miss those of real films by about 2 eV either way. Silica's is 9.9 eV against a measured 8.9 (Afanas'ev and Stesmans, 2000), and MgO's barriers on GaN are 2.3 eV for holes and 0.1 for electrons, against a measured 1.2 and 2.8 (Supardan and colleagues, 2019)."], "against_photoemission": "This very pair wasn't compared. In the check's Al₂O₃ on GaN, the insulator's conduction edge over the channel's valence edge is 0.13 eV above the median of 3 series of measurements (whose values span 0.8 eV), and the barrier for holes is within 0.1 eV of the median of 2 series of measurements (whose values span 0.8 eV). In the check's Al₀.₆₄Ti₀.₃₆O₁.₆₈ on GaN, the insulator's conduction edge over the channel's valence edge is 1.55 eV above one group's measured value, and the barrier for holes is 0.66 eV above one group's measured value. This design may miss by another amount.", "quench_ps": 13.8, "partly_crystallised": false, "strongest_bragg_peak_of_the_cations": 0.253, "barriers_ev": {"electrons": 1.97, "holes": 1.392}, "r2scan_gap_at_one_k_point_ev": 2.403, "largest_force_left_ev_angstrom": 0.031, "structure_from_learned_potential": {"lattice_angstrom": [[9.567, 5.524, 0.0], [-9.567, 5.524, 0.0], [0.0, 0.0, 45.934]], "sites_fractional": [["Ga", 0.0013, 0.5072, 0.6131], ["Ga", 0.1647, 0.8391, 0.6123], ["Ga", 0.0079, 0.0169, 0.6089], ["Ga", 0.1742, 0.3418, 0.6148], ["Ga", 0.3323, 0.6761, 0.6101], ["Ga", 0.3333, 0.1733, 0.6121], ["Ga", 0.5049, 0.5165, 0.6125], ["Ga", 0.6703, 0.8463, 0.6076], ["Ga", 0.495, 0.006, 0.6085], ["Ga", 0.668, 0.3354, 0.6105], ["Ga", 0.8305, 0.6705, 0.609], ["Ga", 0.8338, 0.1713, 0.61], ["N", 0.1627, 0.6724, 0.5971], ["N", 0.3277, 0.0039, 0.5963], ["N", 0.1754, 0.1817, 0.5959], ["N", 0.3355, 0.5089, 0.5978], ["N", 0.5003, 0.841, 0.596], ["N", 0.5035, 0.3444, 0.5994], ["N", 0.668, 0.6762, 0.5958], ["N", 0.8376, 0.0091, 0.5948], ["N", 0.6664, 0.171, 0.5957], ["N", 0.8345, 0.5036, 0.597], ["N", 0.999, 0.8406, 0.598], ["N", 0.005, 0.341, 0.5997], ["Ga", 0.1656, 0.6672, 0.5547], ["Ga", 0.3317, 0.0003, 0.5542], ["Ga", 0.1687, 0.1697, 0.5543], ["Ga", 0.3332, 0.5003, 0.5551], ["Ga", 0.4995, 0.8339, 0.5537], ["Ga", 0.5001, 0.3348, 0.5554], ["Ga", 0.6661, 0.667, 0.5537], ["Ga", 0.8342, 0.0013, 0.5533], ["Ga", 0.6669, 0.1671, 0.5537], ["Ga", 0.834, 0.4999, 0.5544], ["Ga", 0.0006, 0.8346, 0.5547], ["Ga", 0.002, 0.3349, 0.5556], ["N", 0.0, 0.5, 0.5404], ["N", 0.1667, 0.8333, 0.5404], ["N", 0.0, 0.0, 0.5404], ["N", 0.1667, 0.3333, 0.5404], ["N", 0.3333, 0.6667, 0.5404], ["N", 0.3333, 0.1667, 0.5404], ["N", 0.5, 0.5, 0.5404], ["N", 0.6667, 0.8333, 0.5404], ["N", 0.5, 0.0, 0.5404], ["N", 0.6667, 0.3333, 0.5404], ["N", 0.8333, 0.6667, 0.5404], ["N", 0.8333, 0.1667, 0.5404], ["Ga", 0.0, 0.5, 0.4977], ["Ga", 0.1667, 0.8333, 0.4977], ["Ga", 0.0, 0.0, 0.4977], ["Ga", 0.1667, 0.3333, 0.4977], ["Ga", 0.3333, 0.6667, 0.4977], ["Ga", 0.3333, 0.1667, 0.4977], ["Ga", 0.5, 0.5, 0.4977], ["Ga", 0.6667, 0.8333, 0.4977], ["Ga", 0.5, 0.0, 0.4977], ["Ga", 0.6667, 0.3333, 0.4977], ["Ga", 0.8333, 0.6667, 0.4977], ["Ga", 0.8333, 0.1667, 0.4977], ["N", 0.1667, 0.6667, 0.4838], ["N", 0.3333, 1.0, 0.4838], ["N", 0.1667, 0.1667, 0.4838], ["N", 0.3333, 0.5, 0.4838], ["N", 0.5, 0.8333, 0.4838], ["N", 0.5, 0.3333, 0.4838], ["N", 0.6667, 0.6667, 0.4838], ["N", 0.8333, 1.0, 0.4838], ["N", 0.6667, 0.1667, 0.4838], ["N", 0.8333, 0.5, 0.4838], ["N", 0.0, 0.8333, 0.4838], ["N", 1.0, 0.3333, 0.4838], ["Ga", 0.1667, 0.6667, 0.4412], ["Ga", 0.3333, 1.0, 0.4412], ["Ga", 0.1667, 0.1667, 0.4412], ["Ga", 0.3333, 0.5, 0.4412], ["Ga", 0.5, 0.8333, 0.4412], ["Ga", 0.5, 0.3333, 0.4412], ["Ga", 0.6667, 0.6667, 0.4412], ["Ga", 0.8333, 1.0, 0.4412], ["Ga", 0.6667, 0.1667, 0.4412], ["Ga", 0.8333, 0.5, 0.4412], ["Ga", 0.0, 0.8333, 0.4412], ["Ga", 1.0, 0.3333, 0.4412], ["N", 0.0, 0.5, 0.4273], ["N", 0.1667, 0.8333, 0.4273], ["N", 0.0, 0.0, 0.4273], ["N", 0.1667, 0.3333, 0.4273], ["N", 0.3333, 0.6667, 0.4273], ["N", 0.3333, 0.1667, 0.4273], ["N", 0.5, 0.5, 0.4273], ["N", 0.6667, 0.8333, 0.4273], ["N", 0.5, 0.0, 0.4273], ["N", 0.6667, 0.3333, 0.4273], ["N", 0.8333, 0.6667, 0.4273], ["N", 0.8333, 0.1667, 0.4273], ["Ga", 0.0, 0.5, 0.3847], ["Ga", 0.1667, 0.8333, 0.3847], ["Ga", 0.0, 0.0, 0.3847], ["Ga", 0.1667, 0.3333, 0.3847], ["Ga", 0.3333, 0.6667, 0.3847], ["Ga", 0.3333, 0.1667, 0.3847], ["Ga", 0.5, 0.5, 0.3847], ["Ga", 0.6667, 0.8333, 0.3847], ["Ga", 0.5, 0.0, 0.3847], ["Ga", 0.6667, 0.3333, 0.3847], ["Ga", 0.8333, 0.6667, 0.3847], ["Ga", 0.8333, 0.1667, 0.3847], ["N", 0.1667, 0.6667, 0.3707], ["N", 0.3333, 1.0, 0.3707], ["N", 0.1667, 0.1667, 0.3707], ["N", 0.3333, 0.5, 0.3707], ["N", 0.5, 0.8333, 0.3707], ["N", 0.5, 0.3333, 0.3707], ["N", 0.6667, 0.6667, 0.3707], ["N", 0.8333, 1.0, 0.3707], ["N", 0.6667, 0.1667, 0.3707], ["N", 0.8333, 0.5, 0.3707], ["N", 0.0, 0.8333, 0.3707], ["N", 1.0, 0.3333, 0.3707], ["H", 0.3333, 1.0, 0.3485], ["H", 0.1667, 0.1667, 0.3485], ["H", 0.3333, 0.5, 0.3485], ["H", 0.5, 0.8333, 0.3485], ["H", 0.6667, 0.6667, 0.3485], ["H", 0.6667, 0.1667, 0.3485], ["H", 0.8333, 0.5, 0.3485], ["H", 0.0, 0.8333, 0.3485], ["H", 1.0, 0.3333, 0.3485], ["Ga", 0.0002, 0.4931, 0.0004], ["Ga", 0.1667, 0.8323, 0.9989], ["Ga", 0.0055, 0.9976, 0.9985], ["Ga", 0.1647, 0.3274, 0.9991], ["Ga", 0.3416, 0.6636, 0.9972], ["Ga", 0.3396, 0.1658, 0.0], ["Ga", 0.5048, 0.4961, 0.0034], ["Ga", 0.6725, 0.8306, 0.0011], ["Ga", 0.5011, 0.9961, 0.0026], ["Ga", 0.669, 0.3332, 0.0017], ["Ga", 0.8371, 0.6659, 0.0003], ["Ga", 0.8317, 0.1643, 0.9994], ["N", 0.1725, 0.6644, 0.011], ["N", 0.3334, 0.9967, 0.0143], ["N", 0.1706, 0.1637, 0.0131], ["N", 0.3331, 0.4959, 0.013], ["N", 0.5027, 0.8277, 0.0139], ["N", 0.5011, 0.329, 0.0158], ["N", 0.6716, 0.6654, 0.0154], ["N", 0.8384, 0.0006, 0.0128], ["N", 0.6685, 0.1651, 0.0145], ["N", 0.8377, 0.5, 0.0147], ["N", 0.0026, 0.8328, 0.0143], ["N", 0.9991, 0.327, 0.0144], ["Ga", 0.1679, 0.6667, 0.0554], ["Ga", 0.3327, 0.9997, 0.0566], ["Ga", 0.1671, 0.1661, 0.0559], ["Ga", 0.3325, 0.4996, 0.0561], ["Ga", 0.4999, 0.8316, 0.0566], ["Ga", 0.4998, 0.3321, 0.0575], ["Ga", 0.6682, 0.6669, 0.0572], ["Ga", 0.8348, 0.0007, 0.056], ["Ga", 0.6676, 0.1669, 0.0569], ["Ga", 0.8341, 0.5005, 0.0568], ["Ga", 0.0004, 0.8336, 0.0564], ["Ga", 0.9998, 0.3323, 0.0565], ["N", 0.0, 0.5, 0.0705], ["N", 0.1667, 0.8333, 0.0705], ["N", 0.0, 0.0, 0.0705], ["N", 0.1667, 0.3333, 0.0705], ["N", 0.3333, 0.6667, 0.0705], ["N", 0.3333, 0.1667, 0.0705], ["N", 0.5, 0.5, 0.0705], ["N", 0.6667, 0.8333, 0.0705], ["N", 0.5, 0.0, 0.0705], ["N", 0.6667, 0.3333, 0.0705], ["N", 0.8333, 0.6667, 0.0705], ["N", 0.8333, 0.1667, 0.0705], ["Ga", 0.0, 0.5, 0.1131], ["Ga", 0.1667, 0.8333, 0.1131], ["Ga", 0.0, 0.0, 0.1131], ["Ga", 0.1667, 0.3333, 0.1131], ["Ga", 0.3333, 0.6667, 0.1131], ["Ga", 0.3333, 0.1667, 0.1131], ["Ga", 0.5, 0.5, 0.1131], ["Ga", 0.6667, 0.8333, 0.1131], ["Ga", 0.5, 0.0, 0.1131], ["Ga", 0.6667, 0.3333, 0.1131], ["Ga", 0.8333, 0.6667, 0.1131], ["Ga", 0.8333, 0.1667, 0.1131], ["N", 0.1667, 0.6667, 0.127], ["N", 0.3333, 1.0, 0.127], ["N", 0.1667, 0.1667, 0.127], ["N", 0.3333, 0.5, 0.127], ["N", 0.5, 0.8333, 0.127], ["N", 0.5, 0.3333, 0.127], ["N", 0.6667, 0.6667, 0.127], ["N", 0.8333, 1.0, 0.127], ["N", 0.6667, 0.1667, 0.127], ["N", 0.8333, 0.5, 0.127], ["N", 0.0, 0.8333, 0.127], ["N", 1.0, 0.3333, 0.127], ["Ga", 0.1667, 0.6667, 0.1696], ["Ga", 0.3333, 1.0, 0.1696], ["Ga", 0.1667, 0.1667, 0.1696], ["Ga", 0.3333, 0.5, 0.1696], ["Ga", 0.5, 0.8333, 0.1696], ["Ga", 0.5, 0.3333, 0.1696], ["Ga", 0.6667, 0.6667, 0.1696], ["Ga", 0.8333, 1.0, 0.1696], ["Ga", 0.6667, 0.1667, 0.1696], ["Ga", 0.8333, 0.5, 0.1696], ["Ga", 0.0, 0.8333, 0.1696], ["Ga", 1.0, 0.3333, 0.1696], ["N", 0.0, 0.5, 0.1836], ["N", 0.1667, 0.8333, 0.1836], ["N", 0.0, 0.0, 0.1836], ["N", 0.1667, 0.3333, 0.1836], ["N", 0.3333, 0.6667, 0.1836], ["N", 0.3333, 0.1667, 0.1836], ["N", 0.5, 0.5, 0.1836], ["N", 0.6667, 0.8333, 0.1836], ["N", 0.5, 0.0, 0.1836], ["N", 0.6667, 0.3333, 0.1836], ["N", 0.8333, 0.6667, 0.1836], ["N", 0.8333, 0.1667, 0.1836], ["Ga", 0.0, 0.5, 0.2262], ["Ga", 0.1667, 0.8333, 0.2262], ["Ga", 0.0, 0.0, 0.2262], ["Ga", 0.1667, 0.3333, 0.2262], ["Ga", 0.3333, 0.6667, 0.2262], ["Ga", 0.3333, 0.1667, 0.2262], ["Ga", 0.5, 0.5, 0.2262], ["Ga", 0.6667, 0.8333, 0.2262], ["Ga", 0.5, 0.0, 0.2262], ["Ga", 0.6667, 0.3333, 0.2262], ["Ga", 0.8333, 0.6667, 0.2262], ["Ga", 0.8333, 0.1667, 0.2262], ["N", 0.1667, 0.6667, 0.2401], ["N", 0.3333, 1.0, 0.2401], ["N", 0.1667, 0.1667, 0.2401], ["N", 0.3333, 0.5, 0.2401], ["N", 0.5, 0.8333, 0.2401], ["N", 0.5, 0.3333, 0.2401], ["N", 0.6667, 0.6667, 0.2401], ["N", 0.8333, 1.0, 0.2401], ["N", 0.6667, 0.1667, 0.2401], ["N", 0.8333, 0.5, 0.2401], ["N", 0.0, 0.8333, 0.2401], ["N", 1.0, 0.3333, 0.2401], ["H", 0.3333, 1.0, 0.2623], ["H", 0.1667, 0.1667, 0.2623], ["H", 0.3333, 0.5, 0.2623], ["H", 0.5, 0.8333, 0.2623], ["H", 0.6667, 0.6667, 0.2623], ["H", 0.6667, 0.1667, 0.2623], ["H", 0.8333, 0.5, 0.2623], ["H", 0.0, 0.8333, 0.2623], ["H", 1.0, 0.3333, 0.2623], ["O", 0.5517, 0.1325, 0.9151], ["Al", 0.3717, 0.5031, 0.6747], ["O", 0.6801, 0.3623, 0.8001], ["O", 0.4778, 0.1675, 0.6981], ["O", 0.7615, 0.6949, 0.7406], ["O", 0.1649, 0.8565, 0.9591], ["Sc", 0.694, 0.5317, 0.774], ["Al", 0.5484, 0.6536, 0.9458], ["Sc", 0.4982, 0.8286, 0.6759], ["O", 0.6428, 0.946, 0.9148], ["Al", 0.0328, 0.858, 0.6799], ["Al", 0.0295, 0.4619, 0.8883], ["Sc", 0.5098, 0.3318, 0.83], ["O", 0.018, 0.083, 0.6458], ["O", 0.5598, 0.9426, 0.8562], ["Al", 0.8195, 0.502, 0.6648], ["Al", 0.9941, 0.3199, 0.94], ["Sc", 0.6754, 0.2713, 0.884], ["O", 0.3156, 0.3194, 0.785], ["Sc", 0.3384, 0.3785, 0.7418], ["Al", 0.7037, 0.7131, 0.8198], ["Al", 0.6527, 0.148, 0.6646], ["Al", 0.2062, 0.1418, 0.7971], ["O", 0.7351, 0.4478, 0.8553], ["O", 0.0574, 0.8982, 0.8613], ["Sc", 0.1628, 0.1867, 0.6816], ["Al", 0.4945, 0.8559, 0.8904], ["O", 0.327, 0.7065, 0.649], ["O", 0.4306, 0.9625, 0.8019], ["O", 0.3086, 0.1758, 0.8285], ["O", 0.1405, 0.5997, 0.7226], ["O", 0.4901, 0.4468, 0.8614], ["O", 0.8775, 0.863, 0.6765], ["O", 0.0323, 0.095, 0.802], ["Sc", 0.672, 0.5618, 0.8826], ["O", 0.6136, 0.1335, 0.7468], ["O", 0.8687, 0.6739, 0.9606], ["Al", 0.4545, 0.0049, 0.8395], ["O", 0.5239, 0.5814, 0.6522], ["Al", 0.5206, 0.3565, 0.9426], ["O", 0.5327, 0.5048, 0.9639], ["O", 0.2234, 0.3752, 0.6548], ["O", 0.3293, 0.8287, 0.9117], ["O", 0.6325, 0.7673, 0.6989], ["Al", 0.2954, 0.6579, 0.9228], ["Al", 0.4919, 0.0338, 0.7181], ["O", 0.9632, 0.4417, 0.8086], ["Sc", 0.3449, 0.9983, 0.9368], ["Al", 0.2726, 0.8904, 0.7788], ["O", 0.8643, 0.9828, 0.7463], ["Sc", 0.248, 0.0771, 0.8665], ["O", 0.8278, 0.7018, 0.7979], ["Al", 0.8396, 0.6089, 0.7221], ["O", 0.5511, 0.5566, 0.8055], ["O", 0.1811, 0.9816, 0.7813], ["Sc", 0.7681, 0.2694, 0.769], ["O", 0.6824, 0.8128, 0.961], ["O", 0.3895, 0.9198, 0.7486], ["O", 0.3494, 0.8842, 0.694], ["O", 0.896, 0.0379, 0.8632], ["O", 0.7088, 0.1001, 0.7947], ["Sc", 0.3654, 0.4624, 0.8888], ["Al", 0.6363, 0.0728, 0.9387], ["O", 0.2099, 0.0186, 0.9111], ["O", 0.8774, 0.3621, 0.9089], ["O", 0.9715, 0.4475, 0.9614], ["O", 0.537, 0.3949, 0.7442], ["O", 0.1723, 0.0113, 0.6943], ["Al", 0.1051, 0.484, 0.8332], ["O", 0.1253, 0.2972, 0.9601], ["O", 0.6639, 0.3499, 0.9624], ["O", 0.1552, 0.2336, 0.7288], ["Al", 0.5371, 0.3479, 0.7071], ["Sc", 0.9195, 0.9183, 0.784], ["O", 0.4976, 0.9902, 0.9631], ["Sc", 0.19, 0.1835, 0.93], ["O", 0.9445, 0.2967, 0.7504], ["Al", 0.8033, 0.3825, 0.8285], ["O", 0.3773, 0.3489, 0.921], ["Al", 0.3667, 0.4946, 0.797], ["O", 0.9496, 0.133, 0.6951], ["Al", 0.7064, 0.8267, 0.7337], ["Al", 0.0263, 0.197, 0.8775], ["O", 0.7442, 0.881, 0.8096], ["Al", 0.3237, 0.0233, 0.6725], ["Sc", 0.1333, 0.7794, 0.8797], ["O", 0.7949, 0.1361, 0.6493], ["O", 0.7835, 0.6281, 0.6486], ["Sc", 0.7538, 0.0435, 0.8331], ["O", 0.5095, 0.1767, 0.8541], ["O", 0.701, 0.3248, 0.6514], ["O", 0.9965, 0.6824, 0.9131], ["O", 0.1575, 0.8489, 0.6535], ["O", 0.7184, 0.4731, 0.6978], ["O", 0.3652, 0.1834, 0.9593], ["O", 0.6225, 0.0306, 0.6944], ["Al", 0.8994, 0.8823, 0.8718], ["O", 0.0576, 0.3564, 0.8628], ["O", 0.4871, 0.03, 0.6483], ["Sc", 0.8424, 0.4983, 0.9383], ["O", 0.9846, 0.1792, 0.9154], ["O", 0.0041, 0.9829, 0.9575], ["O", 0.3457, 0.5477, 0.7615], ["O", 0.8077, 0.1485, 0.9569], ["O", 0.3133, 0.1556, 0.6513], ["O", 0.2655, 0.5147, 0.8224], ["Sc", 0.0452, 0.5249, 0.7598], ["Al", 0.5596, 0.9839, 0.772], ["O", 0.3978, 0.3822, 0.6969], ["O", 0.2974, 0.9196, 0.8578], ["Sc", 0.3425, 0.7057, 0.7399], ["O", 0.393, 0.6674, 0.8907], ["O", 0.6859, 0.8649, 0.6482], ["O", 0.8543, 0.5105, 0.7519], ["O", 0.9892, 0.5328, 0.6537], ["O", 0.7803, 0.2357, 0.8493], ["O", 0.57, 0.8424, 0.7527], ["O", 0.1497, 0.4893, 0.9166], ["O", 0.0829, 0.5922, 0.8611], ["O", 0.3591, 0.6295, 0.6975], ["O", 0.9771, 0.6942, 0.6972], ["Sc", 0.1732, 0.6755, 0.681], ["Al", 0.0004, 0.8192, 0.9387], ["O", 0.1955, 0.2256, 0.8822], ["Sc", 0.8314, 0.9709, 0.9336], ["O", 0.7522, 0.7358, 0.8569], ["Al", 0.7011, 0.7244, 0.6669], ["Al", 0.8586, 0.0223, 0.6658], ["O", 0.1957, 0.7064, 0.776], ["O", 0.3849, 0.6577, 0.9553], ["Al", 0.9708, 0.164, 0.7327], ["O", 0.8908, 0.8578, 0.9103], ["O", 0.5687, 0.6143, 0.9104], ["O", 0.6594, 0.4207, 0.9126]]}, "structure_after_r2scan": {"lattice_angstrom": [[9.567, 5.524, 0.0], [-9.567, 5.524, 0.0], [0.0, 0.0, 45.934]], "sites_fractional": [["Ga", 0.0003, 0.5055, 0.6131], ["Ga", 0.1634, 0.8371, 0.6122], ["Ga", 0.0067, 0.0153, 0.609], ["Ga", 0.1732, 0.3392, 0.615], ["Ga", 0.3309, 0.6737, 0.6104], ["Ga", 0.3319, 0.171, 0.612], ["Ga", 0.5034, 0.5143, 0.6126], ["Ga", 0.6688, 0.8441, 0.6076], ["Ga", 0.4938, 0.0043, 0.6084], ["Ga", 0.6669, 0.3332, 0.6105], ["Ga", 0.8292, 0.6679, 0.6091], ["Ga", 0.8326, 0.1692, 0.6102], ["N", 0.1619, 0.6707, 0.5972], ["N", 0.3265, 0.0021, 0.5962], ["N", 0.1743, 0.1799, 0.5959], ["N", 0.3346, 0.5071, 0.5979], ["N", 0.4988, 0.8391, 0.5962], ["N", 0.5026, 0.3425, 0.5994], ["N", 0.6667, 0.6742, 0.5959], ["N", 0.8362, 0.0072, 0.5949], ["N", 0.6656, 0.1693, 0.5957], ["N", 0.8334, 0.5016, 0.597], ["N", 0.9975, 0.8388, 0.5981], ["N", 0.004, 0.3392, 0.5998], ["Ga", 0.1656, 0.6671, 0.5548], ["Ga", 0.3316, 0.0002, 0.5542], ["Ga", 0.1687, 0.1697, 0.5543], ["Ga", 0.3331, 0.5001, 0.5553], ["Ga", 0.4993, 0.8337, 0.5539], ["Ga", 0.5, 0.3347, 0.5555], ["Ga", 0.666, 0.6668, 0.5539], ["Ga", 0.834, 0.0012, 0.5534], ["Ga", 0.6668, 0.167, 0.5538], ["Ga", 0.8338, 0.4997, 0.5545], ["Ga", 0.0003, 0.8344, 0.5548], ["Ga", 0.0019, 0.3347, 0.5558], ["N", 0.0, 0.5, 0.5404], ["N", 0.1667, 0.8333, 0.5404], ["N", 0.0, 0.0, 0.5404], ["N", 0.1667, 0.3333, 0.5404], ["N", 0.3333, 0.6667, 0.5404], ["N", 0.3333, 0.1667, 0.5404], ["N", 0.5, 0.5, 0.5404], ["N", 0.6667, 0.8333, 0.5404], ["N", 0.5, 0.0, 0.5404], ["N", 0.6667, 0.3333, 0.5404], ["N", 0.8333, 0.6667, 0.5404], ["N", 0.8333, 0.1667, 0.5404], ["Ga", 0.0, 0.5, 0.4977], ["Ga", 0.1667, 0.8333, 0.4977], ["Ga", 0.0, 0.0, 0.4977], ["Ga", 0.1667, 0.3333, 0.4977], ["Ga", 0.3333, 0.6667, 0.4977], ["Ga", 0.3333, 0.1667, 0.4977], ["Ga", 0.5, 0.5, 0.4977], ["Ga", 0.6667, 0.8333, 0.4977], ["Ga", 0.5, 0.0, 0.4977], ["Ga", 0.6667, 0.3333, 0.4977], ["Ga", 0.8333, 0.6667, 0.4977], ["Ga", 0.8333, 0.1667, 0.4977], ["N", 0.1667, 0.6667, 0.4838], ["N", 0.3333, 1.0, 0.4838], ["N", 0.1667, 0.1667, 0.4838], ["N", 0.3333, 0.5, 0.4838], ["N", 0.5, 0.8333, 0.4838], ["N", 0.5, 0.3333, 0.4838], ["N", 0.6667, 0.6667, 0.4838], ["N", 0.8333, 1.0, 0.4838], ["N", 0.6667, 0.1667, 0.4838], ["N", 0.8333, 0.5, 0.4838], ["N", 0.0, 0.8333, 0.4838], ["N", 1.0, 0.3333, 0.4838], ["Ga", 0.1667, 0.6667, 0.4412], ["Ga", 0.3333, 1.0, 0.4412], ["Ga", 0.1667, 0.1667, 0.4412], ["Ga", 0.3333, 0.5, 0.4412], ["Ga", 0.5, 0.8333, 0.4412], ["Ga", 0.5, 0.3333, 0.4412], ["Ga", 0.6667, 0.6667, 0.4412], ["Ga", 0.8333, 1.0, 0.4412], ["Ga", 0.6667, 0.1667, 0.4412], ["Ga", 0.8333, 0.5, 0.4412], ["Ga", 0.0, 0.8333, 0.4412], ["Ga", 1.0, 0.3333, 0.4412], ["N", 0.0, 0.5, 0.4273], ["N", 0.1667, 0.8333, 0.4273], ["N", 0.0, 0.0, 0.4273], ["N", 0.1667, 0.3333, 0.4273], ["N", 0.3333, 0.6667, 0.4273], ["N", 0.3333, 0.1667, 0.4273], ["N", 0.5, 0.5, 0.4273], ["N", 0.6667, 0.8333, 0.4273], ["N", 0.5, 0.0, 0.4273], ["N", 0.6667, 0.3333, 0.4273], ["N", 0.8333, 0.6667, 0.4273], ["N", 0.8333, 0.1667, 0.4273], ["Ga", 0.0, 0.5, 0.3847], ["Ga", 0.1667, 0.8333, 0.3847], ["Ga", 0.0, 0.0, 0.3847], ["Ga", 0.1667, 0.3333, 0.3847], ["Ga", 0.3333, 0.6667, 0.3847], ["Ga", 0.3333, 0.1667, 0.3847], ["Ga", 0.5, 0.5, 0.3847], ["Ga", 0.6667, 0.8333, 0.3847], ["Ga", 0.5, 0.0, 0.3847], ["Ga", 0.6667, 0.3333, 0.3847], ["Ga", 0.8333, 0.6667, 0.3847], ["Ga", 0.8333, 0.1667, 0.3847], ["N", 0.1667, 0.6667, 0.3707], ["N", 0.3333, 1.0, 0.3707], ["N", 0.1667, 0.1667, 0.3707], ["N", 0.3333, 0.5, 0.3707], ["N", 0.5, 0.8333, 0.3707], ["N", 0.5, 0.3333, 0.3707], ["N", 0.6667, 0.6667, 0.3707], ["N", 0.8333, 1.0, 0.3707], ["N", 0.6667, 0.1667, 0.3707], ["N", 0.8333, 0.5, 0.3707], ["N", 0.0, 0.8333, 0.3707], ["N", 1.0, 0.3333, 0.3707], ["H", 0.3333, 1.0, 0.3485], ["H", 0.1667, 0.1667, 0.3485], ["H", 0.3333, 0.5, 0.3485], ["H", 0.5, 0.8333, 0.3485], ["H", 0.6667, 0.6667, 0.3485], ["H", 0.6667, 0.1667, 0.3485], ["H", 0.8333, 0.5, 0.3485], ["H", 0.0, 0.8333, 0.3485], ["H", 1.0, 0.3333, 0.3485], ["Ga", 0.9971, 0.4895, 0.0002], ["Ga", 0.1639, 0.8293, 0.9989], ["Ga", 0.0027, 0.9946, 0.9984], ["Ga", 0.1618, 0.3244, 0.999], ["Ga", 0.3393, 0.6607, 0.9971], ["Ga", 0.3371, 0.163, 0.9999], ["Ga", 0.5022, 0.493, 0.0031], ["Ga", 0.6696, 0.8271, 0.0008], ["Ga", 0.4985, 0.9934, 0.0025], ["Ga", 0.6665, 0.3306, 0.0015], ["Ga", 0.8349, 0.6632, 0.0001], ["Ga", 0.8286, 0.1609, 0.9991], ["N", 0.1699, 0.6613, 0.0109], ["N", 0.3311, 0.994, 0.0142], ["N", 0.1683, 0.1611, 0.013], ["N", 0.3308, 0.4933, 0.0129], ["N", 0.5006, 0.8251, 0.0138], ["N", 0.4989, 0.3265, 0.0157], ["N", 0.6693, 0.6624, 0.0152], ["N", 0.8356, 0.9975, 0.0127], ["N", 0.6663, 0.1626, 0.0144], ["N", 0.8355, 0.4974, 0.0146], ["N", 0.0003, 0.8303, 0.0143], ["N", 0.9964, 0.3238, 0.0143], ["Ga", 0.1676, 0.6663, 0.0552], ["Ga", 0.3324, 0.9995, 0.0565], ["Ga", 0.1668, 0.1659, 0.0558], ["Ga", 0.3321, 0.4992, 0.056], ["Ga", 0.4997, 0.8314, 0.0564], ["Ga", 0.4996, 0.3319, 0.0574], ["Ga", 0.6679, 0.6666, 0.057], ["Ga", 0.8344, 0.0003, 0.0559], ["Ga", 0.6674, 0.1667, 0.0567], ["Ga", 0.8338, 0.5003, 0.0566], ["Ga", 0.0001, 0.8333, 0.0563], ["Ga", 0.9994, 0.3318, 0.0564], ["N", 0.0, 0.5, 0.0705], ["N", 0.1667, 0.8333, 0.0705], ["N", 0.0, 0.0, 0.0705], ["N", 0.1667, 0.3333, 0.0705], ["N", 0.3333, 0.6667, 0.0705], ["N", 0.3333, 0.1667, 0.0705], ["N", 0.5, 0.5, 0.0705], ["N", 0.6667, 0.8333, 0.0705], ["N", 0.5, 0.0, 0.0705], ["N", 0.6667, 0.3333, 0.0705], ["N", 0.8333, 0.6667, 0.0705], ["N", 0.8333, 0.1667, 0.0705], ["Ga", 0.0, 0.5, 0.1131], ["Ga", 0.1667, 0.8333, 0.1131], ["Ga", 0.0, 0.0, 0.1131], ["Ga", 0.1667, 0.3333, 0.1131], ["Ga", 0.3333, 0.6667, 0.1131], ["Ga", 0.3333, 0.1667, 0.1131], ["Ga", 0.5, 0.5, 0.1131], ["Ga", 0.6667, 0.8333, 0.1131], ["Ga", 0.5, 0.0, 0.1131], ["Ga", 0.6667, 0.3333, 0.1131], ["Ga", 0.8333, 0.6667, 0.1131], ["Ga", 0.8333, 0.1667, 0.1131], ["N", 0.1667, 0.6667, 0.127], ["N", 0.3333, 1.0, 0.127], ["N", 0.1667, 0.1667, 0.127], ["N", 0.3333, 0.5, 0.127], ["N", 0.5, 0.8333, 0.127], ["N", 0.5, 0.3333, 0.127], ["N", 0.6667, 0.6667, 0.127], ["N", 0.8333, 1.0, 0.127], ["N", 0.6667, 0.1667, 0.127], ["N", 0.8333, 0.5, 0.127], ["N", 0.0, 0.8333, 0.127], ["N", 1.0, 0.3333, 0.127], ["Ga", 0.1667, 0.6667, 0.1696], ["Ga", 0.3333, 1.0, 0.1696], ["Ga", 0.1667, 0.1667, 0.1696], ["Ga", 0.3333, 0.5, 0.1696], ["Ga", 0.5, 0.8333, 0.1696], ["Ga", 0.5, 0.3333, 0.1696], ["Ga", 0.6667, 0.6667, 0.1696], ["Ga", 0.8333, 1.0, 0.1696], ["Ga", 0.6667, 0.1667, 0.1696], ["Ga", 0.8333, 0.5, 0.1696], ["Ga", 0.0, 0.8333, 0.1696], ["Ga", 1.0, 0.3333, 0.1696], ["N", 0.0, 0.5, 0.1836], ["N", 0.1667, 0.8333, 0.1836], ["N", 0.0, 0.0, 0.1836], ["N", 0.1667, 0.3333, 0.1836], ["N", 0.3333, 0.6667, 0.1836], ["N", 0.3333, 0.1667, 0.1836], ["N", 0.5, 0.5, 0.1836], ["N", 0.6667, 0.8333, 0.1836], ["N", 0.5, 0.0, 0.1836], ["N", 0.6667, 0.3333, 0.1836], ["N", 0.8333, 0.6667, 0.1836], ["N", 0.8333, 0.1667, 0.1836], ["Ga", 0.0, 0.5, 0.2262], ["Ga", 0.1667, 0.8333, 0.2262], ["Ga", 0.0, 0.0, 0.2262], ["Ga", 0.1667, 0.3333, 0.2262], ["Ga", 0.3333, 0.6667, 0.2262], ["Ga", 0.3333, 0.1667, 0.2262], ["Ga", 0.5, 0.5, 0.2262], ["Ga", 0.6667, 0.8333, 0.2262], ["Ga", 0.5, 0.0, 0.2262], ["Ga", 0.6667, 0.3333, 0.2262], ["Ga", 0.8333, 0.6667, 0.2262], ["Ga", 0.8333, 0.1667, 0.2262], ["N", 0.1667, 0.6667, 0.2401], ["N", 0.3333, 1.0, 0.2401], ["N", 0.1667, 0.1667, 0.2401], ["N", 0.3333, 0.5, 0.2401], ["N", 0.5, 0.8333, 0.2401], ["N", 0.5, 0.3333, 0.2401], ["N", 0.6667, 0.6667, 0.2401], ["N", 0.8333, 1.0, 0.2401], ["N", 0.6667, 0.1667, 0.2401], ["N", 0.8333, 0.5, 0.2401], ["N", 0.0, 0.8333, 0.2401], ["N", 1.0, 0.3333, 0.2401], ["H", 0.3333, 1.0, 0.2623], ["H", 0.1667, 0.1667, 0.2623], ["H", 0.3333, 0.5, 0.2623], ["H", 0.5, 0.8333, 0.2623], ["H", 0.6667, 0.6667, 0.2623], ["H", 0.6667, 0.1667, 0.2623], ["H", 0.8333, 0.5, 0.2623], ["H", 0.0, 0.8333, 0.2623], ["H", 1.0, 0.3333, 0.2623], ["O", 0.5448, 0.1235, 0.9148], ["Al", 0.3706, 0.4986, 0.6752], ["O", 0.6758, 0.3522, 0.8], ["O", 0.4742, 0.1621, 0.6982], ["O", 0.7579, 0.6876, 0.7408], ["O", 0.1592, 0.8501, 0.9591], ["Sc", 0.6919, 0.5232, 0.7743], ["Al", 0.5424, 0.6461, 0.9453], ["Sc", 0.4963, 0.8218, 0.6763], ["O", 0.635, 0.937, 0.9145], ["Al", 0.0315, 0.8529, 0.6798], ["Al", 0.023, 0.4515, 0.8879], ["Sc", 0.5026, 0.3194, 0.8295], ["O", 0.0159, 0.0841, 0.6455], ["O", 0.5512, 0.931, 0.8559], ["Al", 0.816, 0.4959, 0.6648], ["Al", 0.9892, 0.3143, 0.9397], ["Sc", 0.67, 0.2619, 0.8837], ["O", 0.3171, 0.3104, 0.7857], ["Sc", 0.3358, 0.3684, 0.7422], ["Al", 0.7007, 0.7052, 0.8196], ["Al", 0.6487, 0.1424, 0.6648], ["Al", 0.2029, 0.1317, 0.7969], ["O", 0.7307, 0.4385, 0.8552], ["O", 0.0482, 0.8871, 0.8612], ["Sc", 0.159, 0.1814, 0.6815], ["Al", 0.486, 0.8458, 0.8902], ["O", 0.3246, 0.7, 0.6494], ["O", 0.4226, 0.9507, 0.8018], ["O", 0.3017, 0.1605, 0.8285], ["O", 0.1376, 0.5906, 0.7224], ["O", 0.4825, 0.4338, 0.861], ["O", 0.8781, 0.8594, 0.6749], ["O", 0.0304, 0.0896, 0.8009], ["Sc", 0.6648, 0.5505, 0.882], ["O", 0.607, 0.1236, 0.7469], ["O", 0.8642, 0.6684, 0.9605], ["Al", 0.4462, 0.9944, 0.8394], ["O", 0.5221, 0.578, 0.6524], ["Al", 0.5146, 0.3494, 0.9424], ["O", 0.5258, 0.4976, 0.9635], ["O", 0.2231, 0.3715, 0.655], ["O", 0.3221, 0.819, 0.9117], ["O", 0.6347, 0.764, 0.6988], ["Al", 0.2881, 0.6482, 0.9226], ["Al", 0.486, 0.0261, 0.7181], ["O", 0.9575, 0.43, 0.8086], ["Sc", 0.3385, 0.9903, 0.9365], ["Al", 0.2663, 0.8789, 0.7786], ["O", 0.8612, 0.9745, 0.7463], ["Sc", 0.2365, 0.0654, 0.8666], ["O", 0.8251, 0.6933, 0.798], ["Al", 0.8375, 0.6033, 0.7224], ["O", 0.5487, 0.5492, 0.8054], ["O", 0.1745, 0.9704, 0.7809], ["Sc", 0.7626, 0.2581, 0.7693], ["O", 0.6759, 0.8055, 0.9607], ["O", 0.383, 0.9093, 0.7483], ["O", 0.3454, 0.8795, 0.6935], ["O", 0.8889, 0.0282, 0.8632], ["O", 0.7008, 0.0888, 0.7947], ["Sc", 0.3593, 0.4524, 0.8884], ["Al", 0.629, 0.0636, 0.9384], ["O", 0.1993, 0.0076, 0.9114], ["O", 0.8714, 0.3543, 0.9087], ["O", 0.9633, 0.4389, 0.9614], ["O", 0.5351, 0.3868, 0.7443], ["O", 0.17, 0.007, 0.6939], ["Al", 0.1001, 0.4734, 0.833], ["O", 0.1188, 0.2901, 0.9601], ["O", 0.6582, 0.3444, 0.9623], ["O", 0.1517, 0.2259, 0.7288], ["Al", 0.5354, 0.3424, 0.7073], ["Sc", 0.9181, 0.9101, 0.7839], ["O", 0.4912, 0.9834, 0.963], ["Sc", 0.183, 0.1752, 0.93], ["O", 0.9393, 0.2873, 0.7503], ["Al", 0.798, 0.372, 0.8285], ["O", 0.371, 0.3384, 0.9206], ["Al", 0.364, 0.4853, 0.7974], ["O", 0.9455, 0.1257, 0.6953], ["Al", 0.7029, 0.819, 0.7341], ["Al", 0.0184, 0.187, 0.8775], ["O", 0.7429, 0.8734, 0.8096], ["Al", 0.3214, 0.019, 0.6721], ["Sc", 0.1243, 0.7684, 0.8792], ["O", 0.7903, 0.1305, 0.6492], ["O", 0.7799, 0.6217, 0.6485], ["Sc", 0.7461, 0.033, 0.8331], ["O", 0.5068, 0.1676, 0.8534], ["O", 0.6983, 0.3197, 0.6514], ["O", 0.9893, 0.6753, 0.9129], ["O", 0.1552, 0.8445, 0.6532], ["O", 0.7168, 0.4674, 0.698], ["O", 0.3601, 0.1767, 0.9592], ["O", 0.6177, 0.0241, 0.6944], ["Al", 0.8911, 0.8726, 0.8719], ["O", 0.0511, 0.3461, 0.8626], ["O", 0.4835, 0.0273, 0.6481], ["Sc", 0.8363, 0.4916, 0.9381], ["O", 0.9771, 0.1718, 0.9154], ["O", 0.9988, 0.9773, 0.9575], ["O", 0.3411, 0.5358, 0.7618], ["O", 0.7998, 0.1393, 0.9568], ["O", 0.3101, 0.1511, 0.651], ["O", 0.2612, 0.5041, 0.8226], ["Sc", 0.0406, 0.5142, 0.7594], ["Al", 0.5523, 0.9736, 0.772], ["O", 0.3968, 0.3776, 0.6972], ["O", 0.2912, 0.9119, 0.8585], ["Sc", 0.339, 0.6956, 0.7407], ["O", 0.3847, 0.6571, 0.8905], ["O", 0.6826, 0.8603, 0.6482], ["O", 0.8521, 0.5037, 0.7518], ["O", 0.9865, 0.5299, 0.6537], ["O", 0.7747, 0.2255, 0.8493], ["O", 0.5654, 0.833, 0.7529], ["O", 0.1413, 0.48, 0.9167], ["O", 0.0771, 0.5818, 0.8608], ["O", 0.3604, 0.6256, 0.6982], ["O", 0.9762, 0.6913, 0.6978], ["Sc", 0.1712, 0.6703, 0.6812], ["Al", 0.9959, 0.8137, 0.9384], ["O", 0.1875, 0.2154, 0.8822], ["Sc", 0.8251, 0.964, 0.9337], ["O", 0.746, 0.7253, 0.8568], ["Al", 0.7005, 0.7204, 0.6667], ["Al", 0.8561, 0.0182, 0.6656], ["O", 0.1918, 0.695, 0.776], ["O", 0.3792, 0.6504, 0.9551], ["Al", 0.9672, 0.1555, 0.7329], ["O", 0.8849, 0.8515, 0.9103], ["O", 0.5614, 0.6042, 0.9099], ["O", 0.6524, 0.4113, 0.9123]]}, "definitions": "The barrier for holes is the channel's valence edge less the insulator's, and that for electrons is the insulator's conduction edge less the channel's. By our own rule, the glass's valence edge passes over one filled level for every 20 anions, which in oxides usually puts it 0.2 to 0.7 eV under the highest, and with nitrogen can put it further. Its conduction edge passes over up to as many empty levels that are spread over fewer than ten atoms.", "run_times": ["r²SCAN and HSE06 on the channel's crystal (4 atoms): 11 s on 16 vCPUs (Intel Xeon).", "melt, quench and vibrations of the glass with PET-MAD, 6 runs (120 atoms): 1,468 to 2,858 s each on 4 vCPUs (AMD EPYC, Intel Xeon).", "r²SCAN relaxation of the glass in the DFT code, 6 runs (120 atoms): 139 to 681 s each on 16 vCPUs (AMD EPYC).", "levels of the glass in the DFT code, once with HSE06 and twice with dielectric-dependent PBE0, 6 runs (120 atoms): 236 to 462 s each on 16 vCPUs (AMD EPYC, Intel Xeon).", "melt and quench of the insulator on the channel with PET-MAD, 10 runs (302 atoms): 946 to 1,698 s each on 16 vCPUs (AMD EPYC, Intel Xeon).", "r²SCAN relaxation of the stack in the DFT code, 10 runs (392 atoms): 336 to 787 s each on 16 vCPUs (AMD EPYC, Intel Xeon)."]}